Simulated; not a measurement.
{"formula": "Fe3Al2Ge", "space_group": "P6_3/mmc", "property": "vacancy", "of": {"defect": "Ge vacancy", "charge": 0}, "method": {"name": "r²SCAN supercell, relaxed in a fixed cell", "program": "dft", "known_error": "In 25 pure metals the vacancy's energy was 0.3 eV from the measured one on average and up to 1.1 eV off; no alloy or metallic compound was checked, and of magnetic compounds only two oxides, whose O vacancies were 0.3 and 0.9 eV too high."}, "notes": ["It is in an antiferromagnetic supercell of 96 atoms that repeats every 9.8 Å.", "The remaining notes are on the crystal's structure and ground state.", "r²SCAN puts the magnetic metals Cr, Fe and Co too low in energy beside many of their compounds, so one that has been made can seem unstable, most of all where that element is among its competing phases.", "r²SCAN can give a metal moments that are too large, or that the real one lacks, and can choose the wrong order."], "caution": "Some of these results are doubtful; see the notes after them.", "structure": {"cell": {"a": 4.905, "c": 7.535}, "sites": [["Fe", "6h", 0.1727, 0.3454, 0.25], ["Al", "4f", "1/3", "2/3", 0.5646], ["Ge", "2a", 0, 0, 0]], "relaxed_in": "r²SCAN", "starting_structure": "a calculated one from the Alexandria database"}, "values": {"formation_energy_with_its_atom_put_in_its_element_eV": 1.29, "the_same_with_no_atom_moved_eV": 1.85, "element_as": "Ge (space group Fd-3m)", "change_of_net_moment_muB": 0.0}, "ground_state": {"method": "r²SCAN", "program": "dft", "energy_above_hull_meV_per_atom": 52, "magnetic_order": "antiferromagnetic"}, "notes_on_the_results": {"notes": ["Relaxing moves the nearest atoms: 6 Fe by 0.20 Å inwards.", "A learned potential (PET-OMat) gave DFT its first guess, and found no other low minimum by pushing the atoms around this vacancy.", "The crystal lies above a mixture that has elemental Ge, so Ge's chemical potential in it may be above the element's, which would raise the energy by as much."]}, "run_times": {"this_property": ["The learned potential PET-OMat, relaxations of a supercell with a vacancy (95 atoms, 1 defect position): 49 s on 16 vCPUs (Intel Xeon).", "r²SCAN relaxation in a fixed cell, 2 runs (18 k-points, spin-polarised): 3.5 min (96 atoms, 4 steps) and 4.8 min (95 atoms, 5 steps) on 16 vCPUs (Intel Xeon).", "r²SCAN single point, 2 runs (12 atoms, spin-polarised): 12 s (144 k-points) and 72 s (1,152 k-points) on 4 vCPUs.", "r²SCAN single point, 2 runs (95 atoms, spin-polarised): 68 s (18 k-points) and 3.8 min (144 k-points) on 16 vCPUs (AMD EPYC).", "Together these used 3.8 vCPU-hours.", "Its runs, timed or not, include those on the perfect crystal, but not any shared ones behind its element's energy."]}}